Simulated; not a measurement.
{"formula": "La3MgN", "space_group": "Pmmm", "property": "relaxed structure and formation energy", "method": {"name": "r²SCAN+rVV10", "program": "dft"}, "notes": ["A learned potential took the relaxation's first steps, and DFT finished it. No distortion of lower symmetry was looked for, except any that an order of spins or orbitals brings, so the crystal may be unstable against one.", "The hull is built from a list of measured and predicted phases of these elements, in the same method. Most of those were relaxed by a learned potential and then loosely by DFT, which in a few left the potential's cell as it was.", "The states at the Fermi level are averaged over about 0.1 eV.", "A label such as La1 counts that element's sites, in the structure's order.", "The formation energy is relative to double hcp La, hcp Mg and N₂ molecules."], "structure": {"cell": {"a": 3.676, "b": 5.158, "c": 7.313}, "sites": [["La", "1a", 0, 0, 0], ["La", "2t", 0.5, 0.5, 0.2411], ["Mg", "1c", 0, 0, 0.5], ["N", "1e", 0, 0.5, 0]], "relaxed_in": "r²SCAN+rVV10", "before_relaxation": {"source": "a calculated one from the Alexandria database", "space_group": "Pmmm", "cell": {"a": 3.681, "b": 5.179, "c": 7.355}, "sites": [["La", "1a", 0, 0, 0], ["La", "2t", 0.5, 0.5, 0.239], ["Mg", "1c", 0, 0, 0.5], ["N", "1e", 0, 0.5, 0]]}}, "values": {"formation_energy_eV_per_atom": -0.665, "energy_above_hull_meV_per_atom": 64, "cohesive_energy_eV_per_atom": 4.53, "band_gap_eV": 0.0, "states_at_fermi_level_per_eV_per_atom": 0.98, "unenhanced_sommerfeld_coefficient_mJ_per_K2_per_mol_of_atoms": 2.31, "density_g_per_cm3": 5.45, "volume_Å3_per_atom": 27.73, "magnetic_order": "none", "dimensions_of_bonding": 3, "is_polar": false, "nearest_neighbours_Å": {"La–N": 2.55, "La–Mg": 3.66}, "neighbours": {"La1": "2 N at 2.58 Å (180° apart), 10 La (8 at 3.62 and 2 at 3.68 Å) and 2 Mg at 3.66 Å", "La2": "2 N at 2.55 Å (92° apart), 8 La at 3.53 to 3.79 Å and 4 Mg at 3.69 Å", "Mg": "10 La (2 at 3.66 and 8 at 3.69 Å) and 2 Mg at 3.68 Å [cuboctahedron]", "N": "6 La (4 at 2.55 and 2 at 2.58 Å) [NLa₆ octahedron]"}, "lowest_mixture_of_other_formulas": [{"formula": "La4N3", "space_group": "R-3m", "share_of_atoms": 0.467, "formation_energy_eV_per_atom": -1.388, "structure_is_from": "OQMD"}, {"formula": "La4Mg", "space_group": "I4/mmm", "share_of_atoms": 0.333, "formation_energy_eV_per_atom": -0.056, "structure_is_from": "the Materials Project"}, {"formula": "LaMg2", "space_group": "Fd-3m", "share_of_atoms": 0.2, "formation_energy_eV_per_atom": -0.142, "structure_is_from": "the Materials Project"}], "energy_above_that_mixture_meV_per_atom": 30}, "notes_on_the_results": {"notes": ["The crystal lies 64 meV per atom above another structure of this formula, one from Alexandria in space group Pm-3m. That structure has a formation energy of −0.729 eV per atom and 27.5 Å³ per atom, and is listed with 5 atoms in its primitive cell. On its own mesh of k-points, that structure's gap is zero in r²SCAN+rVV10.", "No lower state came from starting with parallel or opposed spins. The first, coarse run had moments, which died in the relaxation."], "on_the_method": {"known_error": "On compounds with a large volume per atom in our tests, it missed measured formation enthalpies by 0.06 eV per atom and volumes by 1.7% on average. Its competing phases and elements may have used any of our builds. Put on one zero, their energies agreed within 0.13 meV per atom in nine of ten, but about one magnetic run in fifty ended in another state."}}, "run_times": {"relaxation_and_ground_state": ["The learned potential PET-MAD, first guess at the structure, which DFT may not use (5 atoms): 8 s on 4 vCPUs (AMD EPYC).", "r²SCAN+rVV10 single point, 8 runs (5 atoms): from 8 s (240 k-points, light settings) to 34 s (240 k-points, spin-polarised, light settings) on 4 vCPUs, summing to 2.8 min.", "r²SCAN+rVV10 single point, 3 runs (10 atoms, spin-polarised, light settings): from 9 s to 13 s (both of those: 128 k-points) on 16 vCPUs (Intel Xeon), summing to 32 s.", "r²SCAN+rVV10 relaxation, 3 runs (5 atoms, 5 steps): from 13 s (630 k-points) to 22 s (280 k-points, spin-polarised) on 16 vCPUs (Intel Xeon), summing to 49 s.", "r²SCAN+rVV10 single point with band energies (5 atoms, 320 k-points, bands at 290 k-points): 10 s on 16 vCPUs (Intel Xeon).", "Together these used 36 vCPU-minutes."]}}